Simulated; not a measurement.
{"material": "amorphous Si₄₈C₃₈H₁₄ at 2.254 g/cm³", "family": "covalent amorphous films", "design": {"base": "Si", "second": "H", "second_percent": 14, "third": "C", "third_percent": 38, "fourth": null, "fourth_percent": 0, "packing": 92}, "nominal_atomic_percent": {"C": 38.0, "H": 14.0, "Si": 48.0}, "method": "One cell of this glass, which learned potentials quenched from the melt and DFT then relaxed. One cell's values scatter about the glass's. Springs hindered gas molecules from forming while it was hot, and where there is Si they also hinder any O from bonding to C or H. The density is an input. So fast a quench leaves far more dangling bonds than a real film has, and the composition may really crystallise or unmix. VASP then calculated the cells in r²SCAN+rVV10 at one k-point, without spin. A cell counts as relaxed if no force is over 0.15 eV/Å. A learned potential proposes how the ions follow a strain or a field, and directions in which it slides are pinned. That can leave one cell's modulus a fifth too high. The moduli are Voigt's averages, an upper bound. Neighbours are counted within 0.4 Å of the sum of their covalent radii but not across four-membered rings, and their means are over the atoms other than hydrogen. The mean bond length averages each kind of bond's median, and leaves out bonds to hydrogen. The formation energy is from the elements' crystals and molecules, whose runs had their own cutoff and k-meshes, with no correction. The electrons' responses are plain r²SCAN's. The spectrum is of independent electrons on a finer mesh, with the empty bands raised by HSE06's shift. The index is at 633 nm, from ε∞ in a finite field, with that spectrum's dispersion. A defect's absorption can pull a cell's index below √ε∞.", "check_against_measurements": {"summary": "Against measurements on deposited films, at their measured densities, this method's mean error, and its root-mean-square error in a change, were: Young's modulus 15% high and 31% (9 cases, and 4 with no value); index 31% high and 76% (10 cases, and 7 with no value); dielectric constant κ 4% low and 23% (13 cases, and 1 with no value). Over amorphous materials of all sorts, they were 1% high and 2% for 50 bond lengths, and 1% high and 13% for 53 coordination numbers. The index did no better than predicting no change. No formation energy or thermal conductivity was compared.", "properties": {"Young's modulus": {"bar": "missed, with an error in a change of 31%, against a bar of 22% and 143% for predicting no change", "least_change_taken_as_resolved": "37%"}, "dielectric constant κ": {"bar": "missed, with an error in a change of 23%, against a bar of 15% and 40% for predicting no change", "least_change_taken_as_resolved": "27%"}, "mean bond length": {"bar": "missed, with an error in a change of 2.7% among films, against a bar of 2% and 22% for predicting no change", "least_change_taken_as_resolved": "4%"}, "mean coordination number": {"bar": "missed, with an error in a change of 13% (15% among films), against a bar of 10% and 69% for predicting no change", "least_change_taken_as_resolved": "17%"}}, "failed": {"refractive index": "an error in a change of 76%, against a bar of 3.5% and 18% for predicting no change"}}, "atoms_in_the_cell": {"C": 44, "H": 16, "Si": 55}, "density_g_per_cm3": 2.254, "youngs_modulus_gpa": 153.375, "mean_coordination": 3.859, "mean_bond_length_angstrom": 1.934, "formation_energy_ev_per_atom": 0.221, "pressure_gpa": -3.378, "bulk_modulus_gpa": 81.763, "shear_modulus_gpa": 64.587, "failures": [], "structure_from_the_learned_potential": {"cubic_cell_side_angstrom": 11.546, "positions_angstrom": {"C": [[3.507, 10.397, 3.795], [2.694, 3.902, 6.507], [4.502, 5.262, 4.896], [9.243, 8.016, 5.354], [4.271, 6.347, 7.755], [1.046, 3.865, 9.311], [3.454, 8.827, 6.345], [0.733, 9.241, 4.609], [0.515, 2.313, 6.373], [1.852, 6.786, 0.756], [5.982, 7.823, 4.535], [7.283, 5.989, 6.574], [4.705, 0.165, 6.41], [1.212, 9.667, 1.666], [0.28, 8.883, 7.214], [10.056, 4.908, 5.441], [3.005, 7.56, 3.356], [10.183, 11.101, 6.012], [8.206, 10.171, 8.815], [9.642, 2.335, 4.537], [3.402, 2.151, 4.461], [2.112, 8.168, 9.013], [1.911, 11.366, 6.253], [5.532, 6.631, 2.007], [1.468, 6.416, 5.737], [0.473, 0.544, 3.82], [11.197, 9.47, 10.217], [7.292, 4.883, 3.837], [8.218, 7.306, 2.434], [5.936, 11.062, 11.019], [4.057, 6.368, 10.85], [8.519, 9.552, 0.181], [7.815, 0.878, 6.555], [2.855, 1.524, 8.562], [4.85, 9.342, 8.87], [5.395, 2.925, 6.915], [0.744, 3.681, 3.705], [6.326, 9.912, 2.363], [4.008, 9.073, 0.75], [11.397, 6.688, 3.322], [6.51, 9.618, 6.655], [3.354, 4.528, 2.188], [6.09, 1.237, 8.92], [10.654, 7.589, 0.559]], "H": [[9.802, 0.71, 8.484], [7.615, 4.916, 1.007], [10.06, 8.978, 2.906], [9.714, 6.553, 7.65], [10.757, 2.187, 1.941], [4.761, 4.096, 9.444], [4.819, 2.112, 2.003], [3.241, 11.038, 10.454], [7.87, 3.26, 8.128], [5.326, 3.792, 7.581], [11.273, 5.033, 1.108], [9.653, 2.933, 7.354], [4.312, 0.137, 1.525], [9.613, 4.297, 2.747], [8.227, 0.786, 10.416], [6.081, 2.345, 0.053]], "Si": [[9.073, 6.299, 6.327], [8.909, 4.103, 4.056], [5.111, 7.544, 0.428], [7.001, 2.221, 7.561], [0.091, 5.286, 4.543], [6.297, 5.872, 5.035], [10.379, 3.151, 6.099], [1.78, 2.985, 5.116], [3.665, 8.041, 8.074], [4.73, 9.988, 7.066], [10.568, 7.433, 10.206], [1.66, 3.56, 2.022], [7.358, 10.701, 3.826], [3.128, 1.675, 10.403], [4.288, 3.458, 5.555], [1.854, 3.539, 10.929], [1.319, 7.537, 4.214], [0.29, 0.553, 5.657], [0.051, 9.209, 0.45], [0.917, 7.132, 7.434], [4.482, 10.371, 2.176], [11.148, 2.08, 3.368], [5.421, 1.359, 10.706], [0.148, 6.408, 1.484], [1.895, 0.053, 8.037], [3.204, 5.652, 6.259], [1.227, 10.508, 3.297], [7.197, 11.513, 9.715], [7.409, 8.805, 5.267], [4.806, 5.578, 9.367], [3.056, 5.293, 0.532], [1.745, 9.545, 6.119], [4.075, 8.642, 4.555], [2.514, 8.331, 1.612], [3.416, 0.299, 5.058], [10.69, 9.305, 5.759], [4.404, 10.027, 10.605], [1.693, 2.977, 7.814], [9.061, 11.39, 7.526], [9.722, 7.645, 3.57], [6.497, 8.05, 2.813], [0.868, 9.545, 8.846], [6.819, 9.914, 0.586], [6.704, 8.982, 8.345], [0.721, 5.654, 9.244], [6.362, 6.58, 7.961], [4.061, 5.952, 3.149], [2.242, 6.957, 10.435], [9.318, 9.473, 10.111], [3.633, 2.673, 2.666], [4.608, 1.431, 7.753], [8.932, 0.687, 5.008], [6.461, 11.332, 5.879], [9.042, 8.157, 1.093], [7.19, 5.663, 2.219]]}}, "structure_relaxed_by_dft": {"cubic_cell_side_angstrom": 11.546, "positions_angstrom": {"C": [[3.504, 10.383, 3.794], [2.692, 3.908, 6.511], [4.486, 5.26, 4.89], [9.237, 8.037, 5.345], [4.285, 6.325, 7.766], [0.963, 3.853, 9.295], [3.455, 8.813, 6.359], [0.744, 9.251, 4.591], [0.525, 2.301, 6.373], [1.825, 6.78, 0.757], [5.949, 7.83, 4.519], [7.276, 5.99, 6.56], [4.718, 0.151, 6.415], [1.3, 9.669, 1.638], [0.262, 8.888, 7.2], [10.042, 4.898, 5.454], [3.009, 7.538, 3.361], [10.199, 11.111, 5.995], [8.205, 10.161, 8.822], [9.649, 2.333, 4.525], [3.431, 2.149, 4.456], [2.07, 8.126, 8.991], [1.955, 11.365, 6.265], [5.555, 6.608, 1.982], [1.44, 6.406, 5.725], [0.506, 0.542, 3.825], [11.187, 9.496, 10.234], [7.279, 4.846, 3.833], [8.197, 7.278, 2.448], [5.965, 11.166, 11.041], [3.979, 6.264, 10.819], [8.486, 9.603, 0.246], [7.846, 0.867, 6.569], [2.901, 1.578, 8.541], [4.849, 9.338, 8.899], [5.421, 2.931, 6.881], [0.731, 3.681, 3.714], [6.333, 9.966, 2.399], [4.13, 9.017, 0.707], [11.381, 6.692, 3.33], [6.508, 9.599, 6.676], [3.363, 4.5, 2.166], [6.131, 1.27, 8.894], [10.639, 7.649, 0.584]], "H": [[9.869, 0.667, 8.514], [7.636, 4.906, 0.98], [9.978, 8.943, 2.781], [9.723, 6.581, 7.64], [10.768, 2.188, 1.943], [4.678, 3.989, 9.493], [4.719, 2.013, 1.903], [3.265, 11.008, 10.538], [7.905, 3.324, 8.063], [5.35, 3.802, 7.551], [11.222, 5.056, 1.08], [9.673, 2.863, 7.357], [4.241, 0.062, 1.438], [9.618, 4.318, 2.74], [8.254, 0.813, 10.387], [6.19, 2.435, 0.02]], "Si": [[9.065, 6.3, 6.326], [8.922, 4.104, 4.059], [4.832, 7.321, 0.504], [7.042, 2.252, 7.532], [0.083, 5.286, 4.564], [6.296, 5.865, 5.02], [10.385, 3.133, 6.099], [1.792, 2.977, 5.11], [3.661, 8.02, 8.086], [4.733, 9.975, 7.077], [10.497, 7.456, 10.225], [1.641, 3.526, 2.052], [7.353, 10.733, 3.879], [3.237, 1.968, 10.316], [4.28, 3.461, 5.553], [1.709, 3.536, 10.97], [1.306, 7.544, 4.217], [0.31, 0.536, 5.666], [0.131, 9.188, 0.422], [0.897, 7.137, 7.421], [4.478, 10.357, 2.186], [11.158, 2.08, 3.382], [5.507, 1.46, 10.676], [0.108, 6.424, 1.492], [1.932, 0.083, 8.053], [3.19, 5.662, 6.259], [1.303, 10.509, 3.3], [7.225, 11.535, 9.681], [7.388, 8.789, 5.279], [4.834, 5.498, 9.365], [2.956, 5.215, 0.52], [1.744, 9.544, 6.119], [4.08, 8.617, 4.567], [2.52, 8.286, 1.647], [3.438, 0.302, 5.054], [10.698, 9.313, 5.728], [4.444, 10.055, 10.611], [1.664, 2.993, 7.788], [9.1, 11.381, 7.54], [9.697, 7.589, 3.594], [6.492, 8.05, 2.807], [0.834, 9.532, 8.85], [6.983, 10.338, 0.745], [6.72, 8.957, 8.359], [0.645, 5.648, 9.22], [6.325, 6.561, 7.948], [4.024, 5.918, 3.169], [2.181, 6.905, 10.411], [9.278, 9.44, 10.14], [3.621, 2.657, 2.646], [4.644, 1.44, 7.719], [8.94, 0.697, 5.003], [6.478, 11.318, 5.943], [9.094, 8.277, 1.259], [7.221, 5.631, 2.213]]}}, "run_times": ["melt and quenches on learned NEPs in LAMMPS, and an anneal on PET-MAD-S 1.6, 6 runs (113 to 115 atoms): 5,309 to 5,546 s each on 4 vCPUs (AMD EPYC).", "r²SCAN+rVV10 relaxation in VASP, 5 runs (113 to 115 atoms): 316 to 912 s each on 16 vCPUs (AMD EPYC, Intel Xeon).", "r²SCAN response to a field in VASP, 3 runs (113 to 114 atoms): 1,258 to 2,552 s each on 16 vCPUs (AMD EPYC).", "r²SCAN+rVV10 force constants in VASP, 3 runs (113 to 114 atoms): 535 to 826 s each on 16 vCPUs (AMD EPYC).", "r²SCAN+rVV10 elastic constants in VASP, 5 runs (113 to 115 atoms): 1,210 to 2,016 s each on 16 vCPUs (AMD EPYC).", "HSE06 levels in VASP, 4 runs (113 to 114 atoms): 100 to 182 s each on 16 vCPUs (AMD EPYC, Intel Xeon).", "r²SCAN optical spectrum in VASP, 4 runs (113 to 114 atoms): 375 to 822 s each on 16 vCPUs (AMD EPYC).", "r²SCAN response to a field in VASP, with no result: 134 s on 16 vCPUs (AMD EPYC)."]}